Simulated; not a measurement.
{"formula": "TaNi2Se2S", "space_group": "P2_1/m", "property": "relaxed structure and formation energy", "method": {"name": "r²SCAN+rVV10", "program": "dft", "known_error": "On layered crystals in our tests, it missed measured formation enthalpies by 0.08 eV per atom and volumes by 1.9% on average. Its competing phases and elements may have used any of our builds. Put on one zero, their energies agreed within 0.13 meV per atom in nine of ten, but about one magnetic run in fifty ended in another state."}, "notes": ["A learned potential took the relaxation's first steps, and DFT finished it. No distortion of lower symmetry was looked for, except any that an order of spins or orbitals brings, so the crystal may be unstable against one.", "The values with spin–orbit coupling rest on a further run, with no atom moved. All the others leave it out.", "The hull is built from a list of measured and predicted phases of these elements, in the same method. Most of those were relaxed by a learned potential and then loosely by DFT, which in a few left the potential's cell as it was.", "In our tests the cohesive energies of 22 transition metals missed by 0.4 eV per atom on average, and a compound carries its elements' errors in proportion.", "The states at the Fermi level are averaged over about 0.1 eV.", "A label such as Ni1 counts that element's sites, in the structure's order.", "The formation energy is relative to ferromagnetic fcc Ni, bcc Ta, trigonal Se and orthorhombic S₈.", "Our list of phases has no other structure of this formula, so none was compared."], "structure": {"cell": {"a": 6.834, "b": 3.541, "c": 9.487, "beta": 104.05}, "sites": [["Ni", "2e", 0.0614, 0.25, 0.4315], ["Ni", "2e", 0.5879, 0.25, 0.0856], ["Ta", "2e", 0.2176, 0.25, 0.7084], ["Se", "2e", 0.7119, 0.25, 0.4901], ["Se", "2e", 0.9572, 0.25, 0.1683], ["S", "2e", 0.5563, 0.25, 0.8417]], "relaxed_in": "r²SCAN+rVV10", "before_relaxation": {"source": "a calculated one, made by putting other elements into a structure from the Materials Project or the Crystallography Open Database and relaxing it with the learned potential PET-OMat", "space_group": "P2_1/m", "cell": {"a": 7.243, "b": 3.575, "c": 9.842, "beta": 106.98}, "sites": [["Ni", "2e", 0.0536, 0.25, 0.4334], ["Ni", "2e", 0.5896, 0.25, 0.0869], ["Ta", "2e", 0.2185, 0.25, 0.7084], ["Se", "2e", 0.7203, 0.25, 0.4856], ["Se", "2e", 0.9464, 0.25, 0.1755], ["S", "2e", 0.5471, 0.25, 0.848]]}}, "values": {"formation_energy_eV_per_atom": -0.655, "energy_above_hull_meV_per_atom": 42, "cohesive_energy_eV_per_atom": 5.1, "band_gap_eV": 0.0, "states_at_fermi_level_per_eV_per_atom": 0.61, "unenhanced_sommerfeld_coefficient_mJ_per_K2_per_mol_of_atoms": 1.44, "density_g_per_cm3": 7.28, "volume_Å3_per_atom": 18.56, "magnetic_order": "none", "formation_energy_with_spin_orbit_eV_per_atom": -0.653, "band_gap_with_spin_orbit_eV": 0.0, "states_at_fermi_level_with_spin_orbit_per_eV_per_atom": 0.61, "dimensions_of_bonding": 2, "is_polar": false, "nearest_neighbours_Å": {"Ni–S": 2.22, "Ni–Se": 2.35, "Ta–S": 2.35}, "neighbours": {"Ni1": "4 Se (2 at 2.35, 1 at 2.42 and 1 at 2.58 Å), 2 Ni at 2.46 Å and 3 Ta (1 at 2.58 and 2 at 2.70 Å) [NiSe₄ tetrahedron, angles 98 to 120°]", "Ni2": "3 S (2 at 2.22 and 1 at 2.27 Å), 1 Se at 2.45 Å, 2 Ni at 2.50 Å and 2 Ta at 2.73 Å [NiS₃Se tetrahedron, angles 99 to 114°]", "Ta": "1 S at 2.35 Å, 4 Se (2 at 2.57 and 2 at 2.71 Å) and 5 Ni (1 at 2.58, 2 at 2.70 and 2 at 2.73 Å) [1 more Se at 3.57 Å]", "Se1": "3 Ni (2 at 2.35 and 1 at 2.58 Å) and 2 Ta at 2.71 Å", "Se2": "2 Ni at 2.42 and 2.45 Å and 2 Ta at 2.57 Å", "S": "3 Ni (2 at 2.22 and 1 at 2.27 Å) and 1 Ta at 2.35 Å"}, "shortest_distances_of_other_pairs_Å": {"Ta–Ta": 3.54}, "lowest_mixture_of_other_formulas": [{"formula": "Ta2Ni3Se8", "space_group": "Pbam", "share_of_atoms": 0.542, "formation_energy_eV_per_atom": -0.685, "structure_is_from": "the Materials Project"}, {"formula": "NiTa3S6", "space_group": "P6_322", "share_of_atoms": 0.278, "formation_energy_eV_per_atom": -1.174, "structure_is_by_analogy": true}, {"formula": "Ni", "share_of_atoms": 0.181}], "energy_above_that_mixture_meV_per_atom": 42}, "notes_on_the_results": {"notes": ["Through its 4 Se, Ni1 shares edges with 2 Ni and 3 Ta, and corners with 3 Ni (Ni–Se–Ni 98 to 111°) and 2 Ta. Through its 1 Se and 3 S, Ni2 shares edges with 2 Ni and 2 Ta, and corners with 3 Ni (Ni–S/Se–Ni 106 to 111°) and 1 Ta. Through its 4 Se and 1 S, Ta shares edges with 5 Ni and 2 Ta, and corners with 3 Ni.", "The strongest bonds, judged by their lengths, form layers, and the shortest contact between those is Se–Se at 3.44 Å.", "No lower state came from starting with parallel or opposed spins."]}, "run_times": {"relaxation_and_ground_state": ["The learned potential PET-OMat, first guess at the structure, which DFT may not use (12 atoms): 11 s on 4 vCPUs (AMD EPYC).", "r²SCAN+rVV10 single point, 2 runs (12 atoms): 15 s (140 k-points, light settings) and 30 s (48 k-points, spin-polarised) on 4 vCPUs (AMD EPYC).", "r²SCAN+rVV10 single point, 15 runs (light settings): from 6 s (12 atoms, 144 k-points) to 46 s (24 atoms, 72 k-points, spin-polarised) on 16 vCPUs, summing to 5.4 min.", "r²SCAN+rVV10 relaxation, 2 runs (12 atoms): 23 s (168 k-points, 8 steps) and 30 s (400 k-points, 4 steps) on 16 vCPUs (AMD EPYC).", "r²SCAN+rVV10 single point with band energies (12 atoms, 192 k-points, bands at 288 k-points): 25 s on 16 vCPUs (AMD EPYC).", "r²SCAN+rVV10 single point with density of states (12 atoms, 80 k-points, 640-point k-mesh for the density of states): 15 s on 16 vCPUs (AMD EPYC).", "r²SCAN+rVV10+SOC single point with density of states (12 atoms, 80 k-points, 640-point k-mesh for the density of states): 50 s on 16 vCPUs (AMD EPYC).", "Together these used 2.1 vCPU-hours."]}}